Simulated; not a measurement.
{"formula": "GaSb", "space_group": "F-43m", "property": "the optical frequencies, with the atoms that move in each", "method": {"name": "lattice dynamics at Γ, starting from the crystal as relaxed in vdW-DF3-opt2", "program": "VASP 6.6.1", "run_in": "vdW-DF3-opt2", "as_run": ["VASP calculated the vibrations at Γ from displacements in vdW-DF3-opt2, for the relaxed crystal."], "in_general": "The harmonic frequencies at the zone centre of the primitive cell are calculated in the ground state's own method and magnetic order, for a metal or an insulator. They leave out the longitudinal shift, anharmonicity and the rest of the zone, so they can't show that a crystal is stable. Against 15 or more crystals' measurements, r²SCAN's and HSE06's highest frequency was typically 2 or 3% off, more if soft. Our DFT code gives the force constants, or VASP the forces on displaced atoms, from which our own scripts take them. The scripts impose the crystal's symmetry and the acoustic sum rule, and find the modes."}, "notes": ["VASP calculated the vibrations at Γ from displacements in vdW-DF3-opt2, for the relaxed crystal."], "structure": {"cell": {"a": 6.168}, "sites": [["Ga", "4a", 0, 0, 0], ["Sb", "4c", 0.25, 0.25, 0.25]], "relaxed_in": "vdW-DF3-opt2", "starting_structure": "a calculated one from the Materials Project"}, "values": {"lowest_optical_vibration_at_Γ_in_cm⁻¹": 213, "highest_vibration_at_Γ_without_the_longitudinal_shift_in_cm⁻¹": 213}, "notes_on_the_results": {"notes": ["Optical vibrations at Γ in cm⁻¹: 213 (×3). Its kinetic energy is 64% Ga and 36% Sb.", "Each element's frequency in cm⁻¹, if one of its atoms moved in every primitive cell, all in step, with the other atoms held, as a root mean square over sites and directions: Ga 170 and Sb 129. The root mean square of all the frequencies at Γ, with the three acoustic ones as zero, is 151 cm⁻¹."]}, "run_times": {"this_calculation": ["VASP, vdW-DF3-opt2 forces in one displaced cell for Γ phonons, 2 runs (2 atoms, 15×15×15 k-mesh): 2.1 min each on 16 vCPUs (AMD EPYC)."]}}